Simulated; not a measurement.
{"formula": "CuZnTe2", "space_group": "I-42d", "property": "orbital make-up of the electronic states", "method": {"name": "r²SCAN+rVV10, with Löwdin's projections of the states", "program": "our DFT code", "known_error": "In our tests on 61 crystals, our DFT code and VASP agreed within 0.05 eV on a centre and 1 point on a share nine times in ten, but another choice of orbitals often changes a share by 10 to 60% of itself, and typically moves a centre by 0.1 eV, or by 0.3 for an early metal's d and 0.7 for a metal's p."}, "notes": ["Our DFT code projects the states on free atoms' orbitals, made orthogonal by Löwdin's method, and our own script averages over energy, so counts and shares are approximate.", "A shell's centre is the mean energy of the middle 80% of its filled states, over all its element's atoms, and its marks are the means around their 10% and 90% points. Its count includes its share of the bonds, so a formally empty shell has one too.", "In our tests against measurement (in arXiv:1505.05245 and arXiv:2007.11150), r²SCAN put the d states of Zn and Cd 1.6 to 3.2 eV too high.", "Energies are from the Fermi level, and states are counted down to −12 eV, or −17 for Zn 3d, Te 5s and Te 5p. A shell may have gaps between its marks, so its centre is a mean and needn't be a level. Weight in a distant band can pull a mark far out, and the centre too.", "Densities of states are of both spins, and are converged to about 5%, except beside narrow peaks and in dips. Those at the Fermi level are averaged over about 0.1 eV, so beside a steep edge they take in its tail.", "The rest of the states lies in shells that aren't named, such as most elements' outer s, or in no orbital, as between the atoms. Most metals' empty p shells aren't projected on, so their neighbours' counts and shares take in part of that weight.", "These states are calculated without spin–orbit coupling, which would split Te 5p."], "structure": {"cell": {"a": 5.94, "c": 11.884}, "sites": [["Cu", "4a", 0, 0, 0], ["Zn", "4b", 0, 0, 0.5], ["Te", "8d", 0.237, 0.25, 0.125]], "relaxed_in": "r²SCAN+rVV10", "starting_structure": "a calculated one from the Alexandria database"}, "values": {"filled_shells": {"Cu 3d": {"electrons_per_atom": 9.7, "centre_eV": -2.53, "lower_mark_eV": -3.5, "upper_mark_eV": -1.2}, "Zn 3d": {"electrons_per_atom": 10.0, "centre_eV": -6.95, "lower_mark_eV": -7.1, "upper_mark_eV": -6.8}, "Te 5s": {"electrons_per_atom": 1.9, "centre_eV": -11.24, "lower_mark_eV": -11.8, "upper_mark_eV": -7.7}, "Te 5p": {"electrons_per_atom": 4.8, "centre_eV": -2.62, "lower_mark_eV": -5.0, "upper_mark_eV": -0.5}}, "states_at_the_fermi_level_per_eV_per_atom": 0.63, "mean_states_per_eV_per_atom_in_ranges_from_the_fermi_level": {"−1.5 to 0 eV": 0.78, "−0.3 to 0 eV": 0.66, "0 to 0.3 eV": 0.47, "0 to 1.5 eV": 0.17}, "shares_at_the_fermi_level_percent": {"Te 5p": 70, "Cu 3d": 22, "Zn 3d": 1, "Te 5s": 1, "the rest": 6}, "states_at_the_fermi_level_per_eV_per_atom_of_its_element": {"Cu 3d": 0.56, "Zn 3d": 0.024, "Te 5s": 0.01, "Te 5p": 0.89}}, "ground_state": {"method": "r²SCAN+rVV10", "program": "our DFT code", "energy_above_hull_meV_per_atom": 51, "magnetic_order": "none"}, "notes_on_the_results": {"notes": ["Within 1.5 eV of the Fermi level the density of states, per eV and atom and averaged over about 0.1 eV, is highest (0.98) at −0.80 eV. Within 1.5 eV of the Fermi level it is lowest (0.000) at the upper end of that range."]}, "run_times": {"this_property": ["Our DFT code, r²SCAN+rVV10 single point with density of states (8 atoms, 7×7×7 k-mesh, 13×13×13 k-mesh for the density of states): 32 s on 16 vCPUs (AMD EPYC)."]}}